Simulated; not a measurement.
{"material": "A free film of polar orthorhombic (Pca2₁) HfO2 with (111) faces, 5 layers of cations thick, at its crystal's own lattice, with 4 × (O replaced by 2 F) on each face of the cell", "series": ["A free film of polar orthorhombic (Pca2₁) HfO2 with (111) faces, 5 layers of cations thick, at its crystal's own lattice, with both faces ended alike. What changes is the ending.", "A free film of HfO2 with faces that come from the fluorite cube's {111}, 5 layers of cations thick, at its crystal's own lattice, with 4 × (O replaced by 2 F) on each face of the cell. What changes is the phase and its face.", "A free film of polar orthorhombic (Pca2₁) HfO2 with (111) faces, 5 layers of cations thick, at its crystal's own lattice, with n × (O replaced by 2 F) on each face of the cell. What changes is the number n.", "A free film of a compound in the phase polar orthorhombic (Pca2₁) with (111) faces, 5 layers of cations thick, at its crystal's own lattice, with 4 × (O replaced by 2 F) on each face of the cell. What changes is the compound.", "A free film of polar orthorhombic (Pca2₁) HfO2 with (111) faces, at its crystal's own lattice, with 4 × (O replaced by 2 F) on each face of the cell. What changes is the thickness."], "method": "Plane-wave PAW DFT in VASP 6.6.1, with static nuclei and a 600 eV cutoff, on a neutral periodic film of Hf20O32F16 with 14 Å of vacuum and a dipole correction. It was cut from the crystal's r²SCAN+rVV10 structure (indexed on a cell of 5.225, 5.015 and 5.038 Å at 90.0°, 90.0° and 90.0°), with a face of 7.108 × 7.242 Å at 60.8°. Energies are on a 1×2 k-mesh that is shifted off Γ. Levels are on a 2×2 one with Γ, which can miss a band's edge, and so are HSE06's energies, as differences from r²SCAN+rVV10's. One-shot HSE06 is HSE06's energy and levels on r²SCAN+rVV10's orbitals, without self-consistency. There is no vibrational energy, substrate or electrode. The learned potential PET-MAD, with an electrostatic term of ours, relaxed 3700 arrangements of a face on 4 cuts of the crystal, with the inside held, and then 68 whole films. It also relaxed 16 starts made from the forms that like films take at another thickness or strain, in a smaller cell or in a like compound. This film comes from such a start. With steps from PET-MAD, r²SCAN+rVV10 relaxed 6 structures, and this is the lowest that keeps the phase. The others ended +0.11, +0.24, +0.36, +0.37 and +0.53 eV from it. No larger cell was searched, and no other phase unless this film or a like one fell into it. Every atom was free, with no symmetry. The other functionals' values are single points on that structure and on its crystal's. By our own marks, a film keeps its phase if at most a twentieth of its middle layers' bonds break, as few are new, and as vectors they lie within 0.35 Å of the crystal's on average. A bond that moves by over 1.2 Å counts as broken.", "known_errors": ["We have no measured energy for this sort of ending.", "The crystals' ionisation energies in HSE06, one-shot or self-consistent, against 9 from photoemission on oxides and GaN: 7% off on average (our mark is 10%), and 3 are too large in size; the changes between them are 71% off (mark 50%), and 24 of 27 go the right way. This missed our marks.", "A search with twice the effort, from another seed, found a lower form, by over 0.02 J/m², in 3 of 34 films with an ending or moved ions that keep their phase. The largest gain was 0.09 J/m², or 8% of their mean surface energy.", "The records give the forms so found, but a film with no such start may have missed as much.", "In PBEsol, Quantum ESPRESSO's energies for each area differ from VASP's by 1.1% on average, in 82 of our bare films.", "On average over the 348 of our bare HfO2 films that had both, one-shot HSE06 differs from self-consistent HSE06 by 0.3% in the energy for each area, +0.05 eV (+0.6%) in the ionisation energy and +0.13 eV (+2.5%) in the gap.", "Another code, our DFT code, with its own PAW files, puts the polar, antipolar and tetragonal crystals' r²SCAN+rVV10 energies over the monoclinic's within 2.1 meV per cation of VASP's, and within 3.5%."], "doubts": ["Some of these results are doubtful; see the notes after them."], "thickness_at_the_crystal's_density_nm": 1.47, "r²SCAN+rVV10_phase": "Of the 53 bonds that its middle has as cut, it has broken 0, and it has made 0 new. As vectors they lie 0.11 Å from the crystal's. The coordination there is 6.7. So it keeps its phase.", "energies": {"about": "The film's energy over that of its crystal and the gases, for the area of its two faces, so it's their mean. The cell takes up 16 HF and gives off 8 H2O, as free molecules at 0 K.", "excess_energy_J_per_m2": {"r²SCAN+rVV10": -0.938, "r²SCAN": -1.125, "PBEsol": -0.872, "LDA": -0.999, "one-shot HSE06": -0.971}, "the_compound's_usual_phase": "monoclinic (P2₁/c)", "the_film's_energy_over_that_phase's_crystal_and_the_gases_meV_per_cation": {"r²SCAN+rVV10": -218.1, "r²SCAN": -253.9, "PBEsol": -184.4, "LDA": -231.5, "one-shot HSE06": -200.5}, "its_own_crystal's_part_of_that_meV_per_cation": {"r²SCAN+rVV10": 44.8, "r²SCAN": 61.7, "PBEsol": 60.0, "LDA": 48.6, "one-shot HSE06": 71.9}, "coverage": "8.91 × (O replaced by 2 F) per nm²", "energy_of_the_change_from_the_bare_film_eV": {"for": "each (O replaced by 2 F)", "r²SCAN+rVV10": -1.893, "r²SCAN": -1.841, "PBEsol": -1.608, "LDA": -1.87, "one-shot HSE06": -1.632, "methods_agree_on_the_sign": "yes"}}, "r²SCAN+rVV10_stress": {"about": "The film's stress beyond its crystal's, as the mean of its two faces. It's positive where a face would shrink, and x is along the cell's first axis.", "excess_stress_N_per_m": {"xx": -0.46, "yy": 0.23, "xy": 0.29}}, "r²SCAN+rVV10_polarisation": {"the_crystal's_bound_charge_by_formal_charges": "0.91 e on each face of the cell (33 μC/cm²), positive on the bottom", "cations'_mean_shift_against_the_anions_along_x_y_and_the_normal_A": {"in_the_crystal": [0.204, -0.114, -0.168], "in_the_film's_middle": [0.205, -0.102, -0.07]}, "about_that_shift": "The film's is the crystal's, plus the mean change in each middle cation's offset from the centre of the 8 anions that are its nearest in the unstrained crystal. ", "that_shift_in_the_middle_along_the_crystal's_as_percent_of_it": 79}, "levels_eV": {"the_top's_vacuum_over_the_bottom's": {"r²SCAN+rVV10": 0.51, "r²SCAN": 0.51, "PBEsol": 0.46, "LDA": 0.45}, "about_the_edges": "Against the vacuum beside each face. The film's own edges are its last filled and first empty levels, wherever in the film they lie. The crystal's edges are those of the bulk, placed by the mean potential at the middle layers' cations, so they leave out surface states and confinement.", "the_film's_own_edges": {"r²SCAN+rVV10": {"top": {"ionisation_energy": 8.7, "electron_affinity": 4.52}, "bottom": {"ionisation_energy": 8.2, "electron_affinity": 4.01}, "gap": 4.18}, "one-shot HSE06": {"top": {"ionisation_energy": 9.48, "electron_affinity": 4.01}, "bottom": {"ionisation_energy": 8.97, "electron_affinity": 3.5}, "gap": 5.47}}, "the_crystal's_edges": {"r²SCAN+rVV10": {"top": {"ionisation_energy": 9.09, "electron_affinity": 4.11}, "bottom": {"ionisation_energy": 8.58, "electron_affinity": 3.6}, "gap": 4.98}, "one-shot HSE06": {"top": {"ionisation_energy": 9.84, "electron_affinity": 3.61}, "bottom": {"ionisation_energy": 9.33, "electron_affinity": 3.1}, "gap": 6.23}}, "change_in_the_crystal's_ionisation_energy_from_the_bare_film_as_the_faces'_mean": {"r²SCAN+rVV10": 1.43, "one-shot HSE06": 1.43, "methods_agree_on_the_sign": "yes"}}, "r²SCAN+rVV10_structure": {"about": "Coordinations are Hoppe's effective ones, with their weighted bond lengths. An anion's charge is Bader's, with its hydrogens'. A face's anions are those down to 1.2 Å under its outer layer of cations.", "space_group_within_0.05_A": "P1", "its_cut_leaves_two_like_faces": false, "the_crystal": {"coordination": 6.8, "bond_A": 2.131, "bader_charge_e": 2.67, "anions": ["4 O on 3 cations at 2.10 Å, -1.32 e", "4 O on 4 cations at 2.17 Å, -1.34 e"]}, "layers_of_cations_from_the_top": {"coordination": [6.3, 6.6, 6.7, 6.7, 6.4], "bond_A": [2.077, 2.118, 2.124, 2.126, 2.083], "bader_charge_e": [2.74, 2.66, 2.66, 2.67, 2.72]}, "spacings_between_them_A": [3.402, 2.963, 2.945, 3.183], "their_changes_from_the_crystal's_percent": [15.8, 0.8, 0.2, 8.3], "each_face's_anions_and_any_foreign_ones_inside": {"top": ["2 F on 1 cation at 1.89 Å, -0.68 e", "5 F on 2 cations at 2.11 Å, -0.74 e", "1 F on 3 cations at 2.27 Å, -0.79 e", "2 O on 3 cations at 2.07 Å, -1.25 e"], "bottom": ["2 F on 1 cation at 1.88 Å, -0.65 e", "3 F on 2 cations at 2.13 Å, -0.74 e", "1 F on 3 cations at 2.25 Å, -0.79 e", "2 O on 3 cations at 2.05 Å, -1.25 e", "2 O on 4 cations at 2.19 Å, -1.33 e"], "inside": ["2 F on 2 cations at 2.16 Å, -0.79 e"]}, "cell_A": [[7.108, 0.0, 0.0], [3.538, 6.319, 0.0], [0.0, 0.0, 32.4]], "fractional_positions": {"F": "0.1634 0.4646 0.7843; 0.0226 0.8386 0.7279; 0.8262 0.5693 0.7227; 0.4253 0.4709 0.7173; 0.2607 0.2298 0.7020; 0.7111 0.9632 0.6834; 0.7857 0.2860 0.6800; 0.1323 0.6199 0.6630; 0.8534 0.0234 0.3370; 0.2956 0.7338 0.3273; 0.7381 0.3988 0.3116; 0.0693 0.0427 0.2736; 0.4397 0.7070 0.2595; 0.8940 0.4937 0.2541; 0.6807 0.2749 0.2396; 0.1176 0.7232 0.2157", "Hf": "0.1111 0.5283 0.7279; 0.9895 0.9806 0.6640; 0.4880 0.5300 0.6574; 0.4380 0.0066 0.6523; 0.6518 0.6671 0.5748; 0.6306 0.1597 0.5723; 0.1190 0.2181 0.5703; 0.1133 0.6984 0.5640; 0.3068 0.3508 0.4829; 0.2965 0.8438 0.4814; 0.7845 0.8996 0.4774; 0.7717 0.3908 0.4740; 0.9748 0.0373 0.3948; 0.9547 0.5299 0.3888; 0.4413 0.5785 0.3869; 0.4356 0.0743 0.3816; 0.6561 0.7250 0.2975; 0.1139 0.2817 0.2969; 0.6103 0.2019 0.2914; 0.1193 0.7230 0.2734", "O": "0.3046 0.8396 0.6795; 0.6483 0.6829 0.6394; 0.1166 0.1451 0.6311; 0.4984 0.2599 0.6308; 0.9116 0.9311 0.6073; 0.3789 0.6360 0.5968; 0.4527 0.9917 0.5877; 0.9704 0.5361 0.5852; 0.7833 0.3294 0.5720; 0.3202 0.3515 0.5490; 0.7702 0.8677 0.5401; 0.1560 0.9503 0.5382; 0.5699 0.6317 0.5140; 0.0403 0.3284 0.5038; 0.6334 0.2232 0.4998; 0.1134 0.6742 0.4973; 0.4473 0.0174 0.4797; 0.9764 0.0411 0.4585; 0.4312 0.5427 0.4489; 0.8097 0.6404 0.4458; 0.2269 0.3154 0.4217; 0.6958 0.0213 0.4134; 0.3026 0.9035 0.4101; 0.7739 0.3621 0.4062; 0.0993 0.7101 0.3927; 0.6276 0.7241 0.3626; 0.0954 0.2175 0.3572; 0.4570 0.3297 0.3538; 0.9788 0.5829 0.3222; 0.4353 0.0395 0.3113; 0.3000 0.3963 0.2729; 0.7832 0.8915 0.2710"}}, "notes_on_the_results": {"doubts": ["By formal charges, the crystal's polarisation and any moved ions leave over 11 μC/cm² on each face. So its energy and stress include those of the field and the changed polarisation throughout it, and aren't its faces' own."]}, "run_times": ["a crystal's r²SCAN+rVV10 relaxation in VASP, with steps from PET-MAD (12 atoms): 430 s on 8 vCPUs (AMD EPYC).", "a search of the faces with the learned potential PET-MAD, 8 runs (60 to 68 atoms): 333 to 791 s each on 16 vCPUs (AMD EPYC, Intel Xeon).", "a film's r²SCAN+rVV10 relaxation in VASP, with steps from PET-MAD, 10 runs (60 to 68 atoms): 754 to 2,280 s each on 16 vCPUs (AMD EPYC, Intel Xeon).", "relaxations with the learned potential PET-MAD, 5 runs (60 to 68 atoms): 32 to 81 s each on 8 vCPUs (AMD EPYC, Intel Xeon).", "a film's single points in VASP, in r²SCAN+rVV10, r²SCAN, PBEsol and the LDA, with Bader's charges by critic2, 2 runs (60 to 68 atoms): 958 to 1,392 s each on 16 vCPUs (AMD EPYC, Intel Xeon).", "a film's one-shot HSE06 single point in VASP, after one in r²SCAN+rVV10 (68 atoms): 1,063 s on 32 vCPUs (AMD EPYC).", "a crystal's single points in VASP, in r²SCAN+rVV10, r²SCAN, PBEsol and the LDA, with Bader's charges by critic2, 2 runs (12 atoms): 207 to 257 s each on 8 vCPUs (AMD EPYC).", "a crystal's one-shot HSE06 single point in VASP, after one in r²SCAN+rVV10, 3 runs (12 atoms): 124 to 188 s each on 8 vCPUs (AMD EPYC).", "a crystal's r²SCAN+rVV10 relaxation in VASP, with steps from PET-MAD (12 atoms): 473 s on 16 vCPUs (AMD EPYC).", "a crystal's single points in VASP, in r²SCAN+rVV10, r²SCAN, PBEsol and the LDA, with Bader's charges by critic2 (12 atoms): 176 s on 16 vCPUs (AMD EPYC).", "a film's one-shot HSE06 single point in VASP, after one in r²SCAN+rVV10 (60 atoms): 1,053 s on 16 vCPUs (AMD EPYC).", "a molecule's r²SCAN+rVV10 relaxation in VASP, and its single points in the other functionals, 2 runs (2 to 3 atoms): 457 to 496 s each on 16 vCPUs (AMD EPYC)."]}